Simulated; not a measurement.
{"formula": "Sc6CrSb2", "space_group": "P-62m", "property": "relaxed structure and formation energy", "method": {"name": "r²SCAN", "program": "dft", "known_error": "On magnetic metals in our tests, it missed measured formation enthalpies by 0.08 eV per atom and volumes by 2% on average. Its competing phases and elements may have used any of our builds. Put on one zero, their energies agreed within 0.13 meV per atom in nine of ten, but about one magnetic run in fifty ended in another state."}, "notes": ["A learned potential took the relaxation's first steps, and DFT finished it. No distortion of lower symmetry was looked for, except any that an order of spins or orbitals brings, so the crystal may be unstable against one.", "The values with spin–orbit coupling rest on a further run, with no atom moved and the spins started along c. All the others leave it out.", "The hull is built from a list of measured and predicted phases of these elements, in the same method. Most of those were relaxed by a learned potential and then loosely by DFT, which in a few left the potential's cell as it was.", "In our tests the cohesive energies of 22 transition metals missed by 0.4 eV per atom on average, and a compound carries its elements' errors in proportion.", "The states at the Fermi level are averaged over about 0.1 eV.", "A label such as Sc1 counts that element's sites, in the structure's order.", "Our list of phases has no other structure of this formula, so none was compared.", "r²SCAN puts the magnetic metals Cr, Fe and Co too low in energy beside many of their compounds, so one that has been made can seem unstable, most of all where that element is among its competing phases. In our tests, the formation energies of CoSb, Co₂P, Zr₂Co, HfCo₂, FeGe, FeSi and Cr₃Si lay about 0.1 to 0.2 eV per atom above measured ones, but those of Pt's alloys with Cr or Fe (CrPt₃, FePt, FePt₃ and Fe₃Pt) lay about as far below.", "r²SCAN can give a metal moments that are too large, or that the real one lacks, and can choose the wrong order."], "values": {"formation_energy_eV_per_atom": -0.592, "energy_above_hull_meV_per_atom": 7, "cohesive_energy_eV_per_atom": 4.23, "band_gap_eV": 0.0, "states_at_fermi_level_per_eV_per_atom": 0.28, "unenhanced_sommerfeld_coefficient_mJ_per_K2_per_mol_of_atoms": 0.66, "density_g_per_cm3": 4.54, "volume_Å3_per_atom": 22.97, "magnetic_order": "ferrimagnetic", "kind_of_order_is_decided_in_this_method": true, "net_moment_μB_per_formula_unit": 0.96, "formation_energy_with_spin_orbit_eV_per_atom": -0.591, "band_gap_with_spin_orbit_eV": 0.0, "states_at_fermi_level_with_spin_orbit_per_eV_per_atom": 0.28, "dimensions_of_bonding": 3, "is_polar": false, "nearest_neighbours_Å": {"Sc–Cr": 2.74, "Sc–Sb": 2.97}, "neighbours": {"Sc1": "1 Cr at 3.06 Å, 4 Sb at 3.10 Å and 6 Sc (4 at 3.37 and 2 at 3.43 Å)", "Sc2": "2 Cr at 2.74 Å, 2 Sb at 2.97 Å and 8 Sc (2 at 3.14, 4 at 3.37 and 2 at 3.43 Å)", "Cr": "9 Sc (6 at 2.74 and 3 at 3.06 Å) [tricapped trigonal prism]", "Sb": "9 Sc (3 at 2.97 and 6 at 3.10 Å)"}, "lowest_mixture_of_other_formulas": [{"formula": "Sc2Sb", "space_group": "P4/nmm", "share_of_atoms": 0.667, "formation_energy_eV_per_atom": -0.899, "structure_is_from": "the Materials Project"}, {"formula": "Sc", "share_of_atoms": 0.222}, {"formula": "Cr", "share_of_atoms": 0.111}], "energy_above_that_mixture_meV_per_atom": 7}, "structure": {"cell": {"a": 7.618, "c": 4.114}, "sites": [["Sc", "3f", 0.402, 0, 0], ["Sc", "3g", 0.762, 0, 0.5], ["Cr", "1a", 0, 0, 0], ["Sb", "2d", "1/3", "2/3", 0.5]], "relaxed_in": "r²SCAN", "before_relaxation": {"source": "a calculated one from the Alexandria database", "space_group": "P-62m", "cell": {"a": 7.617, "c": 4.008}, "sites": [["Sc", "3f", 0.3905, 0, 0], ["Sc", "3g", 0.7653, 0, 0.5], ["Cr", "1a", 0, 0, 0], ["Sb", "2d", "1/3", "2/3", 0.5]]}}, "notes_on_the_results": {"notes": ["The formation energy is relative to hcp Sc (ferromagnetic in r²SCAN, unlike the real metal; the moments lower that metal by about 40 meV per Sc atom), antiferromagnetic bcc Cr and rhombohedral Sb.", "Its electrons could fill whole bands, but these overlap the next by at least 0.71 eV."]}, "run_times": {"relaxation_and_ground_state": ["The learned potential PET-OMat, first guess at the structure, which DFT may not use (9 atoms): 9 s on 4 vCPUs (AMD EPYC).", "r²SCAN single point, 2 runs (9 atoms, spin-polarised): 34 s (54 k-points) and 57 s (250 k-points, light settings) on 4 vCPUs (AMD EPYC).", "r²SCAN relaxation, 3 runs (spin-polarised): from 20 s (9 atoms, 250 k-points, 6 steps) to 43 s (18 atoms, 135 k-points, 5 steps) on 16 vCPUs (AMD EPYC), summing to 98 s.", "r²SCAN single point, 4 runs (9 atoms, spin-polarised): from 27 s (250 k-points, light settings) to 63 s (588 k-points) on 4 vCPUs (AMD EPYC), summing to 2.8 min.", "r²SCAN single point, 6 runs (spin-polarised): from 18 s (18 atoms, 5×5×5 k-mesh, light settings) to 87 s (36 atoms, 120 k-points, light settings) on 16 vCPUs (AMD EPYC), summing to 3.9 min.", "r²SCAN single point with band energies (9 atoms, 588 k-points, bands at 120 k-points, spin-polarised): 35 s on 16 vCPUs (AMD EPYC).", "r²SCAN single point with density of states (9 atoms, 112 k-points, 896-point k-mesh for the density of states, spin-polarised): 19 s on 16 vCPUs (AMD EPYC).", "r²SCAN+SOC single point with density of states (9 atoms, 112 k-points, 896-point k-mesh for the density of states): 27 s on 16 vCPUs (AMD EPYC).", "Together these used 2.1 vCPU-hours."]}}